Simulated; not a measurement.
{"formula": "TaRuRhZn", "space_group": "F-43m", "property": "surface energy and work function", "of": {"face": "(1 1 1)", "terminations": ["Zn, with Ru at 0.89 Å beneath it as cut", "Rh, with Ta at 0.89 Å beneath it as cut"]}, "method": {"name": "r²SCAN on a slab", "program": "dft", "known_error": "In our r²SCAN tests, work functions were 0.2 eV too low on average and up to 0.7 (37 faces of 16 crystals), and five elements' mean surface energies within 21% of measurement; compounds' are untested."}, "notes": ["The surface stress is rough: in our test on one face of a metal, it went from 0.8 to 1.9 N/m with the mesh and the thickness.", "The cut breaks 18.4 Rh–Zn (2.66 Å), 18.4 Ru–Rh (3.07 Å), 18.4 Ta–Zn (3.07 Å), 6.1 Ru–Zn (2.66 Å), 6.1 Ta–Rh (2.66 Å) and 6.1 Ta–Ru (2.66 Å) bonds per nm², for the two new faces together.", "The slab's two sides differ, so its energy and stress are their means, and any pair of numbers is in the order of the terminations.", "The slab is bare and stoichiometric. A learned potential (PET-OMat) chose its cut and starting positions, from which r²SCAN relaxed it, with its middle held. A reconstruction may have been missed, and no other thickness was tried.", "The values leave out spin–orbit coupling."], "structure": {"cell": {"a": 6.139}, "sites": [["Ta", "4a", 0, 0, 0], ["Ru", "4c", 0.25, 0.25, 0.25], ["Rh", "4d", 0.75, 0.75, 0.75], ["Zn", "4b", 0.5, 0.5, 0.5]], "relaxed_in": "r²SCAN", "starting_structure": "a calculated one from the Alexandria database", "slab": {"atoms": 16, "thickness_A": 14.2, "surface_cell": {"a": 4.34, "b": 4.34, "gamma": 120.0}}}, "values": {"mean_surface_energy_J_per_m2": 2.95, "work_function_eV": [4.57, 4.6], "mean_tensile_surface_stress_averaged_over_directions_N_per_m": 2.4, "outer_atoms_move_out_from_slab_middle_A": [{"Zn": -0.12}, {"Rh": -0.12}]}, "ground_state": {"method": "r²SCAN", "program": "dft", "energy_above_hull_meV_per_atom": 0, "magnetic_order": "none"}, "notes_on_the_results": {"notes": ["Another cut of this face gives 2.98 J/m², as the mean of its two sides."]}, "run_times": {"this_property": ["The learned potential PET-OMat, first guess at the structure, which DFT may not use (4 atoms): 8 s on 4 vCPUs (AMD EPYC).", "The learned potential PET-OMat, screening and relaxations of candidate slabs, 3 runs (at most 112 atoms): from 26 s (1 face) to 70 s (8 faces) on 16 vCPUs (AMD EPYC), summing to 2.0 min.", "r²SCAN relaxation in a fixed cell, 6 runs (cell with vacuum): from 13 s (16 atoms, 81 k-points, 5 steps) to 78 s (40 atoms, 36 k-points, 5 steps) on 16 vCPUs, summing to 4.2 min.", "r²SCAN single point, 4 runs (cell with vacuum): from 37 s (20 atoms, 169 k-points) to 67 s (40 atoms, 81 k-points) on 16 vCPUs (AMD EPYC), summing to 3.6 min.", "r²SCAN single point, 6 runs: from 39 s (16 atoms, 169 k-points, cell with vacuum) to 82 s (4 atoms, 3,510 k-points) on 4 vCPUs (AMD EPYC), summing to 5.3 min.", "Together these used 3.0 vCPU-hours.", "These runs were for 6 cuts of its faces together."]}}